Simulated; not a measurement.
{"material": "amorphous Al₅₀Si₃₈Zr₁₂ oxide", "nominal_atomic_percent": {"Al": 18.18, "O": 63.64, "Si": 13.82, "Zr": 4.36}, "how_its_cells_were_made": "The learned potential PET-MAD-S 1.6 cooled 6 melts of about 99 atoms (starting temperature 3700 to 4300 K) at 82 to 94 K/ps, with its pressure corrected to DFT's, to 45% of their starting temperature, and then to 300 K in a few ps. VASP, in r²SCAN+rVV10 without spin, then relaxed each glass's atoms and volume at 0 K. Springs kept the hot anions from pairing. So fast a quench leaves more disorder than a real glass has, and the composition may really crystallise or unmix.", "cell": "Number 4 of 6. One cell's values scatter about the glass's.", "atoms_in_the_cell": {"Al": 18, "O": 63, "Si": 14, "Zr": 4}, "structure": {"method": "A learned potential's quench, last relaxed in r²SCAN+rVV10 by our DFT code.", "cubic_cell_side_angstrom": 10.678, "positions_angstrom": {"Al": [[8.06, 10.09, 9.7], [10.53, 8.68, 8.89], [2.03, 9.89, 0.57], [8.52, 3.48, 10.55], [5.74, 2.99, 0.02], [2.02, 6.45, 4.58], [6.11, 1.81, 5.29], [8.03, 9.84, 6.49], [6.09, 7.71, 0.3], [9.7, 10.07, 1.63], [0.81, 4.19, 0.25], [7.18, 1.74, 8.33], [10.13, 5.29, 5.82], [10.06, 0.23, 4.41], [1.89, 6.94, 9.67], [4.98, 0.27, 10.65], [10.35, 8.25, 6.16], [6.79, 4.38, 6.18]], "O": [[3.21, 9.95, 4.75], [6.9, 2.59, 6.85], [6.08, 5.27, 7.58], [4.61, 1.05, 6.13], [9.66, 3.45, 3.35], [7.53, 2.27, 4.19], [6.76, 0.03, 5.47], [5.85, 6.59, 9.6], [8.73, 4.12, 5.69], [3.34, 2.12, 8.19], [9.5, 5.88, 2.43], [9.89, 4.68, 10.0], [2.92, 9.51, 2.13], [3.85, 3.62, 3.25], [4.66, 7.65, 1.31], [9.88, 1.7, 5.29], [9.27, 6.84, 5.59], [5.37, 1.41, 3.53], [6.88, 5.83, 5.14], [1.9, 0.86, 6.37], [4.77, 9.32, 9.87], [8.67, 2.16, 9.24], [1.09, 7.42, 5.66], [8.0, 7.76, 3.51], [8.49, 0.28, 0.58], [0.56, 5.22, 4.39], [5.42, 3.63, 5.26], [1.45, 8.65, 10.16], [3.22, 9.87, 7.81], [1.28, 0.66, 8.81], [0.16, 6.96, 8.95], [3.14, 0.53, 10.48], [0.05, 4.92, 7.38], [9.58, 8.37, 1.52], [4.61, 2.15, 1.14], [9.5, 9.68, 5.5], [7.16, 8.27, 5.97], [7.26, 8.56, 9.77], [7.04, 4.14, 9.79], [0.83, 10.31, 3.68], [5.25, 8.5, 7.38], [7.24, 2.76, 1.09], [7.38, 6.89, 1.16], [2.79, 1.25, 2.93], [7.58, 0.02, 8.04], [2.94, 3.09, 5.69], [1.03, 4.43, 1.95], [1.48, 2.64, 10.21], [4.65, 4.11, 9.83], [3.26, 7.35, 8.7], [0.68, 9.26, 7.4], [9.93, 2.79, 0.74], [0.55, 0.07, 0.99], [3.41, 5.55, 5.11], [8.48, 5.96, 8.27], [9.02, 8.47, 7.66], [8.96, 0.21, 3.02], [6.02, 10.51, 1.3], [9.79, 10.09, 9.49], [5.0, 8.46, 3.81], [5.91, 1.48, 9.63], [1.82, 5.39, 10.26], [2.67, 7.2, 3.15]], "Si": [[4.14, 2.13, 2.7], [8.97, 2.85, 4.67], [8.62, 7.21, 2.1], [3.91, 8.06, 2.65], [7.76, 7.11, 4.95], [2.4, 10.46, 3.48], [2.48, 1.66, 9.45], [10.54, 4.74, 2.95], [4.1, 8.68, 8.53], [1.75, 10.42, 7.5], [5.78, 5.02, 9.16], [3.24, 1.8, 6.56], [3.92, 4.08, 4.82], [10.0, 5.57, 8.65]], "Zr": [[7.15, 7.38, 8.04], [7.2, 1.12, 2.26], [10.32, 1.32, 10.21], [5.05, 9.55, 5.49]]}}, "density": {"method": "The volume that VASP's r²SCAN+rVV10 gave after the learned potential's quench.", "known_error": "It was 4% from the measured density (root mean square) in 45 oxide glasses and dense films.", "g_per_cm3": 3.07}, "thermal_conductivity": {"method": "Calculated by the harmonic theory of Allen and Feldman, in r²SCAN+rVV10 without spin, by our plane-wave PAW DFT code. That relaxed the cell's atoms again at its volume, to 0.003 eV/Å, and found its force constants by perturbation theory, at 500 eV and Γ. They were interpolated to 4×4×4 wavevectors, with the long-ranged forces of the Born charges. A mode's diffusivity sums its couplings to the others by the heat flux, and we gave that sum's delta function a Gaussian's standard deviation of 1.5 meV, which is four spacings of the lower half of the modes. The modes have Bose–Einstein statistics, and the structure is frozen at every temperature. Anharmonicity, the long free paths of sound waves, any electrons' heat and a film's interfaces are left out.", "known_error": "It usually reads low, and it failed its check on films. For about 55 bulk oxide glasses at room temperature, it gave a median 0.8 of the measured value, and 0.65 to 1.1 for eight in ten. About a quarter of those were measured as diffusivities, which we multiplied by our own heat capacities. For 19 oxide and nitride films the median was 0.8 too, but that range was 0.5 to 1.6, and it predicted the changes between one laboratory's films no better than assuming none. In–Zn and In–Ga–Zn oxides read 0.45 to 0.75, and no oxide of Hf or Zr could be checked. Other temperatures are nearly unchecked, and the cold values can be much lower still, as Si₃N₄'s was at 100 K.", "at_300_k_w_per_m_k": 1.01, "along_x_y_and_z_at_300_k_w_per_m_k": [0.958, 1.04, 1.03], "by_temperature_w_per_m_k": {"100 K": 0.436, "150 K": 0.65, "200 K": 0.809, "250 K": 0.925, "300 K": 1.01, "400 K": 1.12, "500 K": 1.19, "600 K": 1.23}}, "dielectric_response": {"method": "Perturbation theory in r²SCAN+rVV10 by our DFT code, on a shifted 2×2×2 mesh, with the ions' part from the harmonic modes at Γ. One soft mode can dominate that part in a cell.", "known_error": "These weren't themselves checked against measurements. In 356 oxide cells both constants were a median 2% above those of a method in VASP, whose static constant erred by about 25% against measured oxides. That one was 1.6 to 1.8 times too high for five of nine films with much La or Zr, and only 0.4 to 0.6 of the four highest measured constants, those of Nb₂O₅, SrTa₂O₆, LaLuO₃ and a bismuth borate.", "electronic_dielectric_constant": 2.74, "static_dielectric_constant": 7.48, "mean_born_charges_e": {"Al": 2.8, "O": -1.8, "Si": 3.24, "Zr": 4.36}}, "run_times": ["r²SCAN+rVV10 relaxation, perturbation theory with a field and Allen–Feldman sums in our DFT code (99 atoms): 411 s on 16 vCPUs (AMD EPYC)."]}